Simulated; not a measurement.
{"formula": "AuInBi", "space_group": "C2/m", "property": "Mössbauer parameters", "of": {"nucleus": "197Au"}, "method": {"name": "r²SCAN+rVV10", "program": "dft", "known_error": "Those of linear gold(I) were 11 to 38% too small, and those of square-planar gold(III) up to 1.9 mm/s off, most of all where the measured one is near zero."}, "notes": ["Spin–orbit coupling is left out, which can move the gradients at and beside Au, In and Bi. In our tests it moved some heavy elements' by next to nothing, and Bi's in Bi₂Se₃ by over half.", "The line was fitted to shifts from −1.47 to +2.45 mm/s, so one outside that range may be further off."], "values": {"sites": {"Au": {"isomer_shift_mm_per_s": null, "quadrupole_splitting_mm_per_s": 1.15, "Vzz_1e21_V_per_m2": 10.9, "asymmetry": 0.02, "Vzz_axis": "towards a neighbouring In"}}}, "structure": {"cell": {"a": 7.869, "b": 4.564, "c": 9.046, "beta": 107.31}, "sites": [["Au", "4i", 0.0955, 0, 0.2878], ["In", "4i", 0.2056, 0, 0.6154], ["Bi", "4i", 0.3766, 0, 0.135]], "relaxed_in": "r²SCAN+rVV10", "starting_structure": "a calculated one from the Alexandria database"}, "ground_state": {"method": "r²SCAN+rVV10", "program": "dft", "energy_above_hull_meV_per_atom": 38, "magnetic_order": "none"}, "notes_on_the_results": {"notes": ["The parameters are for atoms at rest. Velocities are for the γ ray of 77.3 keV. The splitting has the sign of eQVzz, for the ground level's tabulated quadrupole moment Q of +547 mb (Stone, IAEA, INDC(NDS)-0833, 2021).", "At Au the isomer shift comes out as +3.40 mm/s.", "By Löwdin's projections in the DFT code, Au's d orbitals hold 9.61 electrons, and dxy + dx²−y² − (dxz + dyz)/2 − dz² is −0.04, with z along the axis of Vzz. These counts move charge from anions to cations, so they compare only between sites with like neighbours, and to about 0.03 electron. A positive imbalance makes Vzz more positive, but uneven p orbitals, which aren't counted, often outweigh it.", "The isomer shift is against a source in Pt, from the density at the nucleus by a straight line that is fitted to the measured shifts of 12 sites. It misses those by nearly a fifth of their range, so the shift isn't given as a value.", "The remaining notes are on the crystal's structure and ground state.", "The crystal's structure is within 0.1 Å of space group R-3m."]}, "run_times": {"this_property": ["r²SCAN+rVV10 single point with electric field gradients (6 atoms, 2,592 k-points): 64 s on 16 vCPUs (Intel Xeon).", "r²SCAN+rVV10 single point with electric field gradients on a coarser k-mesh as a check (6 atoms, 1,176 k-points): 93 s on 4 vCPUs (Intel Xeon).", "r²SCAN+rVV10 single point (6 atoms, 605 k-points): 15 s on 16 vCPUs (AMD EPYC).", "Together these used 27 vCPU-minutes."]}}